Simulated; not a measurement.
{"formula": "Ta2VMo", "space_group": "P4/mmm", "property": "relaxed structure and formation energy", "method": {"name": "r²SCAN", "program": "our DFT code", "known_error": "On magnetic metals in our tests, it missed measured formation enthalpies by 0.08 eV per atom and volumes by 2% on average. Its competing phases and elements may have used any of our builds. Put on one zero, their energies agreed within 0.13 meV per atom in nine of ten, but about one magnetic run in fifty ended in another state."}, "notes": ["A learned potential took the relaxation's first steps, and DFT finished it. No distortion of lower symmetry was looked for, except any that an order of spins or orbitals brings, so the crystal may be unstable against one.", "The values with spin–orbit coupling rest on a further run, with no atom moved and the spins started along c. All the others leave it out. In our tests on six compounds, our DFT code and VASP differed by 0.01 eV per atom on average in the coupling's effect on the formation energy.", "The hull is built from a list of measured and predicted phases of these elements, in the same method. Most of those were relaxed by a learned potential and then loosely by DFT, which in a few left the potential's cell as it was.", "In our tests the cohesive energies of 22 transition metals missed by 0.4 eV per atom on average, and a compound carries its elements' errors in proportion.", "The states at the Fermi level are averaged over about 0.1 eV.", "The formation energy is relative to bcc Ta, bcc V and bcc Mo.", "Our list of phases has no other structure of this formula, so none was compared.", "r²SCAN can give a metal moments that are too large, or that the real one lacks, and can choose the wrong order."], "values": {"formation_energy_eV_per_atom": -0.106, "energy_above_hull_meV_per_atom": 63, "cohesive_energy_eV_per_atom": 6.66, "band_gap_eV": 0.0, "states_at_fermi_level_per_eV_per_atom": 0.98, "unenhanced_sommerfeld_coefficient_mJ_per_K2_per_mol_of_atoms": 2.31, "density_g_per_cm3": 12.84, "volume_Å3_per_atom": 16.44, "magnetic_order": "antiferromagnetic", "kind_of_order_is_decided_in_this_method": true, "net_moment_μB_per_formula_unit": 0.0, "formation_energy_with_spin_orbit_eV_per_atom": -0.117, "band_gap_with_spin_orbit_eV": 0.0, "states_at_fermi_level_with_spin_orbit_per_eV_per_atom": 0.97, "dimensions_of_bonding": 3, "is_polar": false, "nearest_neighbours_Å": {"Ta–Mo": 2.77, "Ta–V": 2.78}, "neighbours": {"Ta": "4 Mo at 2.77 Å, 4 V at 2.78 Å and 6 Ta (1 at 3.15, 1 at 3.21 and 4 at 3.22 Å)", "V": "8 Ta at 2.78 Å, 2 Mo at 3.18 Å and 4 V at 3.22 Å", "Mo": "8 Ta at 2.77 Å, 2 V at 3.18 Å and 4 Mo at 3.22 Å"}, "lowest_mixture_of_other_formulas": [{"formula": "Ta2Mo", "space_group": "I4/mmm", "share_of_atoms": 0.5, "formation_energy_eV_per_atom": -0.158, "structure_is_from": "Alexandria"}, {"formula": "Ta2V3Mo", "space_group": "R-3m", "share_of_atoms": 0.5, "formation_energy_eV_per_atom": -0.18, "structure_is_from": "Alexandria"}], "energy_above_that_mixture_meV_per_atom": 63}, "structure": {"cell": {"a": 3.216, "c": 6.36}, "sites": [["Ta", "2g", 0, 0, 0.2521], ["V", "1c", 0.5, 0.5, 0], ["Mo", "1d", 0.5, 0.5, 0.5]], "relaxed_in": "r²SCAN", "before_relaxation": {"source": "a calculated one from the Alexandria database", "space_group": "P4/mmm", "cell": {"a": 3.207, "c": 6.386}, "sites": [["Ta", "2g", 0, 0, 0.2481], ["V", "1c", 0.5, 0.5, 0], ["Mo", "1d", 0.5, 0.5, 0.5]]}}, "run_times": {"relaxation_and_ground_state": ["The learned potential PET-OMat, first guess at the structure, which DFT may not use (4 atoms): 15 s on 4 vCPUs (AMD EPYC).", "Our DFT code, r²SCAN single point, 13 runs: from 4 s (4 atoms, 486 k-points, light settings) to 17 s (8 atoms, 256 k-points, spin-polarised, light settings) on 4 vCPUs, summing to 1.9 min.", "Our DFT code, r²SCAN single point (8 atoms, 1,728 k-points, spin-polarised): 16 s on 16 vCPUs (AMD EPYC).", "Our DFT code, r²SCAN relaxation, 2 runs (4 atoms, 512 k-points): 7 s (6 steps) and 21 s (spin-polarised, 5 steps) on 4 vCPUs.", "Our DFT code, r²SCAN relaxation, 4 runs: from 9 s (8 atoms, 256 k-points, spin-polarised, 6 steps) to 19 s (4 atoms, 3,456 k-points, spin-polarised, 5 steps) on 16 vCPUs, summing to 52 s.", "Our DFT code, r²SCAN single point with band energies (8 atoms, 1,728 k-points, bands at 153 k-points, spin-polarised): 15 s on 16 vCPUs (AMD EPYC).", "Our DFT code, r²SCAN single point with density of states (8 atoms, 147 k-points, 1,176-point k-mesh for the density of states, spin-polarised): 9 s on 16 vCPUs (AMD EPYC).", "Our DFT code, r²SCAN+SOC single point with density of states (8 atoms, 147 k-points, 1,176-point k-mesh for the density of states): 22 s on 16 vCPUs (Intel Xeon).", "Together these used 41 vCPU-minutes."]}}